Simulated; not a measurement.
{"property": "formation energy and charge levels of a defect in a 2D semiconductor or insulator", "host": "monolayer WSe₂ (2H)", "formula": "WSe2", "defect": "Cu on a site of W beside an adatom of H", "symbol": "Cu_W–H_ad", "series": ["Atoms on a site of W, beside an adatom of H, in monolayer WSe₂, with what is put in changing", "Monolayers with Cu on the site of a cation beside H as an adatom, with the host changing"], "method": "Plane-wave PAW DFT in our DFT code, on a free-standing monolayer that repeats only in its plane, with no symmetry and no vibrations. r²SCAN+rVV10 made 132 rough relaxations in a cell of 48 sites at one k-point, from different sites, remade bonds, random moves and net spins, and from the lowest neutral shapes among 120 relaxations in a learned potential. The search had no starts from the learned potential PET-MAD. In 3,051 other cases its starts gave a neutral form over 0.1 eV (4% of a typical gap) below the other first starts' in 1.0%, and such a form of another defect in 2.4%. That test covered only neutral states. r²SCAN+rVV10 relaxed the lowest few at each charge in the main cell of 108 sites at Γ, and HSE06, which has no dispersion here, relaxed the lowest few of those, and each charge's shape at the next. r²SCAN+rVV10 also tried HSE06's lowest. rev-vdW-DF2 relaxed only r²SCAN+rVV10's lowest, or failing that HSE06's. Each of these three functionals has its own lattice, which is held. Forces were brought under 0.025 eV/Å. The charges from −2 to +2 were tried. The screened hybrid is a single point on HSE06's structure. It is r²SCAN with a share of exact exchange that follows the sheet's calculated screening, from 6% at short range to 100% at long range. Spin–orbit coupling is only in the values that name it, which are single points with any moment along the normal. Each listed charge's lowest state in the main cell was tested by our DFT code's search for lower electronic states. A charged cell is corrected to a lone defect by our own form of the dielectric-slab correction (after Komsa and others, Phys. Rev. X 4, 031044), with r²SCAN+rVV10's static polarisabilities and the far atoms' potentials. The large cell has 243 sites.", "lab_check_and_known_error": "This kind missed its lab check for levels, sites and ionisation energies, and passed it for the type of doping. The levels were measured by tunnelling in Mo and W dichalcogenides on substrates, while these sheets are free, and are themselves uncertain by 0.1 to 0.35 eV. With spin–orbit shifts added, HSE06's one-electron levels missed 21 measured depths by 0.30 eV on average (14% of the gap, against a mark of 10%), mostly by being shallower, and ordered 87% of clearly different pairs rightly. Its charge transition levels missed 12 by 0.29 eV (15%), the screened hybrid's by 0.27 (14%), and both ordered only 55% rightly. HSE06 had the measured type of doping in 24 of 26 cases, and the site, shape or spin in 10 of 14, some of them measured on thicker crystals, and two hosts' ionisation energies missed by 3% on average. Before doubtful measurements were set aside those were 25 of 29, 10 of 15 and, for three hosts, 6%. No formation energy was checked against a measurement. In r²SCAN+rVV10, and mostly in Mo and W dichalcogenides, a cell about twice as large moved formation energies and levels by 0.02 eV on average (under 1% of the mean energy or gap), though a shallow carrier's can move by 0.2. In that functional VASP repeated 49 formation energies to 0.02 eV on average (0.7% of their mean size), and 99 levels to under 0.01 eV (0.3% of the gap). In 59 cases from across this kind, a search with three times the starts found an HSE06 state that was over 0.1 eV lower (4% of a typical gap) at 10 of 195 charges, by up to 0.85 eV, though at none in a Mo or W dichalcogenide.", "definitions": "A defect counts as named while its guests stay near their sites and no other atom leaves its own by most of a bond. Other defects of the same atoms, such as swaps, weren't searched in full. Charge transition levels are thermodynamic, between the lowest shapes and spins found at each charge, and include the weakly screened energy of charging a sheet in vacuum. Of the band gaps, only the screened hybrid's and G₀W₀'s have that energy too, so a level just beyond another method's edge (a negative depth) can be inside a free sheet's gap. The screened hybrid's depths can be a few tenths of an eV too large, as its gap is mostly wider than G₀W₀'s and lacks spin–orbit coupling. A substrate or a dielectric would narrow the gap, and make donors and acceptors shallower. A carrier spreads over the cell if its mean weight on the outer half of the atoms is over 60% of that on all. A charge that is only such a carrier isn't counted, and a method that doesn't hold a charge has no value for its levels. A defect that is positive at mid-gap acts as a donor, and one that is negative as an acceptor, while a neutral one may still be a deep trap. There two charges are given where a level lies within 0.1 eV, and a neutral defect's spread carrier counts as given up. The screening length is 2π times the in-plane polarisability. One-electron levels are Kohn–Sham eigenvalues above that method's valence band, aligned by the far atoms with no charge correction. They're among the ten bands on either side of the last filled one, less those that spread over the cell. Without spin or spin–orbit coupling each holds two electrons. HSE06's solid reservoirs have r²SCAN+rVV10's cells, which are scaled to its own minimum unless they hold layers, chains or molecules. In a limit that is rich in one of the host's elements, the monolayer sets the other's, and no further compound is considered. A method in which the monolayer is unstable against its elements has no such limits. Heights count from the bent sheet, and nearest atoms are in Å from the defect's middle, with z along the normal. Moments are Hirshfeld's. A small v is a vacancy.", "notes": ["Cu_W–H_ad(+1) has another spin within 0.05 eV in HSE06, so its spin is undecided.", "Cu_W–H_ad(-1) has another spin within 0.05 eV in HSE06, so its spin is undecided.", "In HSE06 the level to the charge +2 lies well inside the valence band, and isn't listed."], "host_values": {"lattice_constants_Å": {"HSE06": [3.287], "r²SCAN+rVV10": [3.299], "rev-vdW-DF2": [3.304]}, "bonds_in_HSE06_Å": {"W–Se": [2.52]}, "band_gap_eV": {"HSE06": 2.08, "screened hybrid": 2.58, "r²SCAN+rVV10": 1.7, "rev-vdW-DF2": 1.6, "r²SCAN+rVV10 with spin–orbit coupling": 1.41, "G₀W₀ from r²SCAN, on HSE06's structure": 2.35}, "valence_band_from_the_vacuum_eV": {"HSE06": -5.47, "screened hybrid": -5.77, "r²SCAN+rVV10": -5.34, "rev-vdW-DF2": -5.31, "r²SCAN+rVV10 with spin–orbit coupling": -5.09}, "static_screening_length_in_r²SCAN+rVV10_Å": 44.1, "formation_energy_eV_per_formula_unit": {"HSE06": -1.94, "r²SCAN+rVV10": -1.62, "rev-vdW-DF2": -1.48}}, "formation_energy_when_neutral_eV": {"from fcc Cu, H₂ gas and bcc W": {"HSE06": 4.68, "r²SCAN+rVV10": 4.35, "rev-vdW-DF2": 4.47, "r²SCAN+rVV10 in the large cell": 4.37}, "on the two limits": "They are lower bounds, since a guest's own compounds with the host's elements may form first, which can raise them by several eV.", "W-rich, with Cu from fcc Cu and H from H₂ gas": {"HSE06": 4.68, "r²SCAN+rVV10": 4.35, "rev-vdW-DF2": 4.47}, "Se-rich, with Cu from fcc Cu and H from H₂ gas": {"HSE06": 2.73, "r²SCAN+rVV10": 2.73, "rev-vdW-DF2": 2.99}}, "energy_to_part_it_into_its_two_neutral_defects_eV": {"HSE06": 2.28, "r²SCAN+rVV10": 2.2, "rev-vdW-DF2": 1.99}, "charge_with_the_Fermi_level_at_mid_gap": {"HSE06": "0", "screened hybrid": "0", "r²SCAN+rVV10": "0", "rev-vdW-DF2": "0"}, "charges_stable_within_the_gap": {"HSE06": [1, 0, -1], "screened hybrid": [1, 0, -1, -2]}, "charge_transition_levels": [{"transition": "(+1/0)", "from_the_vacuum_eV": {"HSE06": -5.21, "screened hybrid": -5.21, "r²SCAN+rVV10": -5.19, "rev-vdW-DF2": -5.16, "r²SCAN+rVV10 with spin–orbit coupling": -5.13, "r²SCAN+rVV10 in the large cell": -5.22}, "above_the_valence_band_eV": {"HSE06": 0.27, "screened hybrid": 0.56, "r²SCAN+rVV10": 0.15, "rev-vdW-DF2": 0.16, "r²SCAN+rVV10 with spin–orbit coupling": -0.04, "r²SCAN+rVV10 in the large cell": 0.13}, "below_the_conduction_band_eV": {"HSE06": 1.81, "screened hybrid": 2.02, "r²SCAN+rVV10": 1.55, "rev-vdW-DF2": 1.44, "r²SCAN+rVV10 with spin–orbit coupling": 1.46, "r²SCAN+rVV10 in the large cell": 1.57}}, {"transition": "(0/-1)", "from_the_vacuum_eV": {"HSE06": -4.17, "screened hybrid": -4.2, "r²SCAN+rVV10": -4.23, "rev-vdW-DF2": -4.35, "r²SCAN+rVV10 with spin–orbit coupling": -4.22, "r²SCAN+rVV10 in the large cell": -4.24}, "above_the_valence_band_eV": {"HSE06": 1.3, "screened hybrid": 1.57, "r²SCAN+rVV10": 1.12, "rev-vdW-DF2": 0.96, "r²SCAN+rVV10 with spin–orbit coupling": 0.87, "r²SCAN+rVV10 in the large cell": 1.1}, "below_the_conduction_band_eV": {"HSE06": 0.78, "screened hybrid": 1.01, "r²SCAN+rVV10": 0.59, "rev-vdW-DF2": 0.64, "r²SCAN+rVV10 with spin–orbit coupling": 0.54, "r²SCAN+rVV10 in the large cell": 0.6}}, {"transition": "(-1/-2)", "from_the_vacuum_eV": {"HSE06": -3.31, "screened hybrid": -3.35, "r²SCAN+rVV10": -3.38, "rev-vdW-DF2": -3.46, "r²SCAN+rVV10 with spin–orbit coupling": -3.37, "r²SCAN+rVV10 in the large cell": -3.39}, "above_the_valence_band_eV": {"HSE06": 2.16, "screened hybrid": 2.42, "r²SCAN+rVV10": 1.97, "rev-vdW-DF2": 1.86, "r²SCAN+rVV10 with spin–orbit coupling": 1.72, "r²SCAN+rVV10 in the large cell": 1.96}, "below_the_conduction_band_eV": {"HSE06": -0.09, "screened hybrid": 0.16, "r²SCAN+rVV10": -0.26, "rev-vdW-DF2": -0.26, "r²SCAN+rVV10 with spin–orbit coupling": -0.31, "r²SCAN+rVV10 in the large cell": -0.25}}], "agreement_of_the_methods": "HSE06, r²SCAN+rVV10 and rev-vdW-DF2 agree on the sign of the formation energy from the elements, and span 0.33 eV, or 7% of the largest. HSE06, screened hybrid, r²SCAN+rVV10 and rev-vdW-DF2 agree on its charge at mid-gap. From the vacuum, the 4 functionals' (+1/0) levels span 0.05 eV, or 2% of HSE06's gap. From the vacuum, the 4 functionals' (0/-1) levels span 0.18 eV, or 9% of HSE06's gap. From the vacuum, the 4 functionals' (-1/-2) levels span 0.15 eV, or 7% of HSE06's gap.", "states": [{"charge": 1, "method": "HSE06", "net_spin_μB": 3, "structure": "One Cu lies 0.19 Å along the normal and 0.50 Å sideways from a site of W, with 5 Se at 2.41 (×2), 2.46 (×2) and 2.51 Å and 4 W at 2.96 (×2) and 3.45 (×2) Å. From it, that site's other neighbours are 1 Se at 3.19 Å. One H lies 1.20 Å beyond the sheet's outer plane of atoms, leaning from its nearest atom, with 1 Se at 1.48 Å. The Cu and the H are 4.66 Å apart.", "largest_moments_μB": ["W 0.40", "W 0.40", "Cu 0.34", "W 0.33", "W 0.33", "Se 0.20", "Se 0.20"], "Bader_charges_e": ["Cu +0.43", "H -0.08"], "one_electron_levels_in_the_gap_eV": {"HSE06": ["0.09: up, filled, 64% on W, 34% on Se", "0.12: up, filled, 60% on W, 36% on Se", "0.83: up, empty, 55% on W, 37% on Se, 8% on Cu", "1.87: up, empty, 76% on W, 23% on Se", "0.98: down, empty, 55% on W, 38% on Se, 7% on Cu", "1.02: down, empty, 50% on W, 41% on Se, 9% on Cu", "1.17: down, empty, 62% on W, 34% on Se", "1.21: down, empty, 62% on Se, 20% on Cu, 18% on W"], "r²SCAN+rVV10 with spin–orbit coupling": ["0.01: filled", "0.32: empty", "0.37: empty", "0.52 (×2): empty", "0.61: empty", "1.27: empty"]}, "charge_correction_eV": 0.74, "nearest_atoms": ["Cu 1.50 0.87 -0.18", "H -1.50 -0.87 2.93", "Se -0.64 -0.37 1.83", "Se -0.44 -0.26 -1.31", "Se 1.04 2.67 -1.72", "Se 2.83 -0.44 -1.72", "Se 2.74 -0.36 1.55", "Se 1.05 2.55 1.55", "Se -2.27 -3.25 1.76", "Se -3.95 -0.34 1.76", "W 4.44 0.54 -0.07", "W 2.69 3.57 -0.07", "W -2.32 0.62 0.13", "W -0.62 -2.32 0.13", "W -0.64 3.56 -0.01", "W 2.77 -2.33 -0.01", "Se 4.34 2.50 -1.70", "Se 4.31 2.49 1.57", "Se 1.11 -3.22 1.71", "Se -2.23 2.57 1.71"], "next_states_found": [{"higher_by_eV": {"HSE06": 0.04}, "net_spin_μB": 1, "structure": "One Cu lies 0.21 Å along the normal and 0.53 Å sideways from a site of W, with 5 Se at 2.42 (×2), 2.44 (×2) and 2.50 Å and 4 W at 2.94 (×2) and 3.46 (×2) Å. From it, that site's other neighbours are 1 Se at 3.23 Å. One H lies 1.21 Å beyond the sheet's outer plane of atoms, leaning from its nearest atom, with 1 Se at 1.48 Å. The Cu and the H are 4.70 Å apart."}, {"higher_by_eV": {"HSE06": 0.2}, "net_spin_μB": 3, "structure": "One Cu lies 0.20 Å along the normal and 0.52 Å sideways from a site of W, with 5 Se at 2.41 (×2), 2.48 (×2) and 2.50 Å and 4 W at 2.95 (×2) and 3.45 (×2) Å. From it, that site's other neighbours are 1 Se at 3.53 Å. One H lies 1.72 Å along the normal and 0.79 Å sideways from a site of W, with 1 Se at 1.48 Å. The Cu and the H are 2.35 Å apart."}]}, {"charge": 0, "method": "HSE06", "net_spin_μB": 4, "structure": "One Cu lies 0.18 Å along the normal and 0.53 Å sideways from a site of W, with 5 Se at 2.41 (×2), 2.45 (×2) and 2.58 Å and 4 W at 2.93 (×2) and 3.43 (×2) Å. From it, that site's other neighbours are 1 Se at 3.20 Å. One H lies 1.18 Å beyond the sheet's outer plane of atoms, leaning from its nearest atom, with 1 Se at 1.48 Å. The Cu and the H are 4.67 Å apart.", "largest_moments_μB": ["Cu 0.45", "W 0.43", "W 0.43", "W 0.33", "W 0.33", "W 0.27", "W 0.27"], "Bader_charges_e": ["Cu +0.45", "H -0.09"], "one_electron_levels_in_the_gap_eV": {"HSE06": ["0.00: up, filled, 69% on Se, 20% on W, 12% on Cu", "0.22 (×2): up, filled, 59% on W, 37% on Se", "0.39: up, filled, 53% on W, 40% on Se, 7% on Cu", "1.85: up, empty, 74% on W, 25% on Se", "1.22: down, empty, 60% on W, 35% on Se", "1.30: down, empty, 53% on W, 40% on Se, 6% on Cu", "1.37: down, empty, 61% on W, 32% on Se, 7% on Cu", "1.54: down, empty, 63% on Se, 25% on Cu, 12% on W"], "r²SCAN+rVV10 with spin–orbit coupling": ["0.05: filled", "0.09: filled", "0.28: filled", "0.57: empty", "0.70: empty", "0.75: empty", "0.82: empty", "1.28: empty"]}, "nearest_atoms": ["Cu 1.52 0.88 -0.17", "H -1.52 -0.88 2.91", "Se -0.66 -0.38 1.81", "Se -0.49 -0.28 -1.32", "Se 1.05 2.65 -1.73", "Se 2.82 -0.42 -1.73", "Se 1.06 2.54 1.56", "Se 2.73 -0.35 1.56", "Se -2.29 -3.26 1.76", "Se -3.96 -0.35 1.76", "W 4.44 0.59 -0.06", "W 2.73 3.55 -0.06", "W -2.35 0.59 0.11", "W -0.66 -2.33 0.11", "W -0.61 3.56 -0.01", "W 2.78 -2.31 -0.01", "Se 4.36 2.52 -1.70", "Se 4.34 2.51 1.59", "Se -2.21 2.55 1.69", "Se 1.11 -3.19 1.69"], "next_states_found": [{"higher_by_eV": {"HSE06": 0.13}, "net_spin_μB": 2, "structure": "One Cu lies 0.19 Å along the normal and 0.55 Å sideways from a site of W, with 5 Se at 2.41 (×2), 2.43 (×2) and 2.59 Å and 4 W at 2.92 (×2) and 3.44 (×2) Å. From it, that site's other neighbours are 1 Se at 3.23 Å. One H lies 1.20 Å beyond the sheet's outer plane of atoms, leaning from its nearest atom, with 1 Se at 1.48 Å. The Cu and the H are 4.69 Å apart."}, {"higher_by_eV": {"HSE06": 0.16}, "net_spin_μB": 2, "structure": "One Cu lies 0.20 Å along the normal and 0.55 Å sideways from a site of W, with 5 Se at 2.42 (×2), 2.45 (×2) and 2.50 Å and 4 W at 2.91, 2.94, 3.41 and 3.51 Å. From it, that site's other neighbours are 1 Se at 3.19 Å. One H lies 1.18 Å beyond the sheet's outer plane of atoms, leaning from its nearest atom, with 1 Se at 1.48 Å. The Cu and the H are 4.66 Å apart."}]}, {"charge": -1, "method": "HSE06", "net_spin_μB": 3, "structure": "One Cu lies 0.18 Å along the normal and 0.58 Å sideways from a site of W, with 5 Se at 2.41 (×3), 2.44 and 2.60 Å and 4 W at 2.89, 2.92, 3.40 and 3.51 Å. From it, that site's other neighbours are 1 Se at 3.20 Å. One H lies 1.16 Å beyond the sheet's outer plane of atoms, leaning from its nearest atom, with 1 Se at 1.49 Å. The Cu and the H are 4.68 Å apart.", "largest_moments_μB": ["Cu 0.43", "W 0.38", "W 0.37", "W 0.29", "W 0.23", "Se 0.22", "Se 0.22"], "Bader_charges_e": ["Cu +0.46", "H -0.11"], "one_electron_levels_in_the_gap_eV": {"HSE06": ["0.19: up, filled, 70% on Se, 17% on W, 13% on Cu", "0.36: up, filled, 57% on W, 39% on Se", "0.57: up, filled, 57% on W, 36% on Se, 6% on Cu", "0.61: up, filled, 55% on W, 41% on Se", "1.99: up, empty, 70% on W, 29% on Se", "0.67: down, filled, 61% on W, 35% on Se", "1.41: down, empty, 62% on W, 32% on Se, 5% on Cu", "1.50: down, empty, 50% on W, 41% on Se, 8% on Cu", "1.69: down, empty, 63% on Se, 27% on Cu, 10% on W"], "r²SCAN+rVV10 with spin–orbit coupling": ["0.11: filled", "0.23: filled", "0.37: filled", "0.46 (×2): filled", "0.76: empty", "0.90: empty", "0.95: empty"]}, "charge_correction_eV": 0.74, "nearest_atoms": ["Cu 1.51 0.92 -0.18", "H -1.51 -0.92 2.88", "Se -0.64 -0.42 1.78", "Se -0.48 -0.31 -1.32", "Se 2.75 -0.46 -1.71", "Se 1.02 2.67 -1.75", "Se 1.03 2.54 1.56", "Se 2.65 -0.37 1.54", "Se -2.29 -3.28 1.74", "Se -3.97 -0.39 1.75", "W 2.69 3.55 -0.07", "W 4.40 0.53 -0.06", "W -2.34 0.54 0.09", "W -0.61 -2.38 0.11", "W 2.68 -2.38 0.01", "W -0.63 3.55 -0.03", "Se 4.32 2.47 -1.70", "Se 4.30 2.47 1.58", "Se 1.08 -3.28 1.73", "Se -2.22 2.51 1.67"], "next_states_found": [{"higher_by_eV": {"HSE06": 0.05}, "net_spin_μB": 1, "structure": "One Cu lies 0.17 Å along the normal and 0.61 Å sideways from a site of W, with 5 Se at 2.41 (×2), 2.42 (×2) and 2.62 Å and 4 W at 2.88 (×2), 3.43 and 3.49 Å. From it, that site's other neighbours are 1 Se at 3.22 Å. One H lies 1.17 Å beyond the sheet's outer plane of atoms, leaning from its nearest atom, with 1 Se at 1.49 Å. The Cu and the H are 4.69 Å apart. Its moments are opposed (a broken-symmetry state), so this isn't a true gap between multiplets."}, {"higher_by_eV": {"HSE06": 0.18}, "net_spin_μB": 3, "structure": "One Cu lies 0.19 Å along the normal and 0.59 Å sideways from a site of W, with 5 Se at 2.40 (×2), 2.45 (×2) and 2.58 Å and 4 W at 2.88, 2.91, 3.40 and 3.51 Å. From it, that site's other neighbours are 1 Se at 3.53 Å. One H lies 1.66 Å along the normal and 0.76 Å sideways from a site of W, with 1 Se at 1.48 Å. The Cu and the H are 2.32 Å apart."}]}, {"charge": -2, "method": "HSE06", "net_spin_μB": 2, "structure": "One Cu lies 0.19 Å along the normal and 0.60 Å sideways from a site of W, with 5 Se at 2.40 (×2), 2.42 (×2) and 2.57 Å and 4 W at 2.89 (×2) and 3.48 (×2) Å. From it, that site's other neighbours are 1 Se at 3.18 Å. One H lies 1.15 Å beyond the sheet's outer plane of atoms, leaning from its nearest atom, with 1 Se at 1.49 Å. The Cu and the H are 4.66 Å apart.", "largest_moments_μB": ["Cu 0.42", "W 0.22", "W 0.22", "Se 0.19", "Se 0.19", "Se 0.19", "Se 0.19"], "Bader_charges_e": ["Cu +0.47", "H -0.13"], "one_electron_levels_in_the_gap_eV": {"HSE06": ["0.35: up, filled, 72% on Se, 14% on W, 13% on Cu", "0.69: up, filled, 60% on W, 37% on Se", "0.75: up, filled, 59% on W, 34% on Se, 7% on Cu", "0.88: up, filled, 50% on W, 45% on Se, 5% on Cu", "0.74: down, filled, 62% on W, 35% on Se", "0.92: down, filled, 59% on W, 36% on Se, 5% on Cu", "1.62: down, empty, 49% on W, 42% on Se, 9% on Cu", "1.87: down, empty, 62% on Se, 28% on Cu, 10% on W"], "r²SCAN+rVV10 with spin–orbit coupling": ["0.30: filled", "0.49 (×2): filled", "0.55: filled", "0.67 (×2): filled", "1.03: empty", "1.10: empty"]}, "charge_correction_eV": 2.98, "nearest_atoms": ["Cu 1.52 0.88 -0.20", "H -1.52 -0.88 2.86", "Se -0.65 -0.38 1.76", "Se -0.48 -0.28 -1.32", "Se 0.96 2.64 -1.73", "Se 2.76 -0.49 -1.73", "Se 0.99 2.49 1.53", "Se 2.65 -0.39 1.53", "Se -2.31 -3.26 1.74", "Se -3.98 -0.37 1.74", "W 2.64 3.54 -0.07", "W 4.39 0.52 -0.07", "W -2.37 0.62 0.10", "W -0.65 -2.36 0.10", "W -0.73 3.52 -0.01", "W 2.68 -2.39 -0.01", "Se 4.27 2.47 -1.70", "Se 4.25 2.45 1.56", "Se -2.30 2.54 1.71", "Se 1.05 -3.26 1.71"], "next_states_found": [{"higher_by_eV": {"HSE06": 0.1}, "net_spin_μB": 0, "structure": "One Cu lies 0.19 Å along the normal and 0.59 Å sideways from a site of W, with 5 Se at 2.40 (×2), 2.42 (×2) and 2.59 Å and 4 W at 2.90 (×2) and 3.47 (×2) Å. From it, that site's other neighbours are 1 Se at 3.18 Å. One H lies 1.15 Å beyond the sheet's outer plane of atoms, leaning from its nearest atom, with 1 Se at 1.49 Å. The Cu and the H are 4.66 Å apart. Its moments are opposed (a broken-symmetry state), so this isn't a true gap between multiplets."}, {"higher_by_eV": {"HSE06": 0.17}, "net_spin_μB": 2, "structure": "One Cu lies 0.20 Å along the normal and 0.63 Å sideways from a site of W, with 5 Se at 2.39 (×2), 2.44 (×2) and 2.57 Å and 4 W at 2.87 (×2) and 3.47 (×2) Å. From it, that site's other neighbours are 1 Se at 3.52 Å. One H lies 1.63 Å along the normal and 0.70 Å sideways from a site of W, with 1 Se at 1.49 Å. The Cu and the H are 2.30 Å apart."}]}], "lowest_neutral_shapes_of_the_search": [{"method": "r²SCAN+rVV10, roughly, in the small cell", "above_the_lowest_eV": 0.0, "net_spin_μB": 4, "structure": "One Cu lies 0.20 Å along the normal and 0.53 Å sideways from a site of W, with 5 Se at 2.40 (×2), 2.44 (×2) and 2.56 Å and 4 W at 2.92 (×2) and 3.44 (×2) Å. From it, that site's other neighbours are 1 Se at 3.23 Å. One H lies 1.20 Å beyond the sheet's outer plane of atoms, leaning from its nearest atom, with 1 Se at 1.48 Å. The Cu and the H are 4.71 Å apart."}, {"method": "r²SCAN+rVV10, roughly, in the small cell", "above_the_lowest_eV": 0.15, "net_spin_μB": 4, "structure": "One Cu lies 0.21 Å along the normal and 0.56 Å sideways from a site of W, with 5 Se at 2.40 (×2), 2.46 (×2) and 2.55 Å and 4 W at 2.90 (×2) and 3.44 (×2) Å. From it, that site's other neighbours are 1 Se at 3.57 Å. One H lies 1.65 Å along the normal and 0.80 Å sideways from a site of W, with 1 Se at 1.48 Å. The Cu and the H are 2.34 Å apart."}, {"method": "r²SCAN+rVV10, roughly, in the small cell", "above_the_lowest_eV": 0.21, "net_spin_μB": 0, "structure": "One Cu lies 0.43 Å along the normal and 0.49 Å sideways from a site of W, with 4 Se at 2.35 (×2), 2.39 and 2.41 Å and 4 W at 2.93, 2.97, 3.36 and 3.45 Å. From it, that site's other neighbours are 2 Se at 3.15 Å. One H lies 1.15 Å beyond the sheet's outer plane of atoms, leaning from its nearest atom, with 1 Se at 1.49 Å. The Cu and the H are 4.63 Å apart."}, {"method": "r²SCAN+rVV10, roughly, in the small cell", "above_the_lowest_eV": 0.32, "net_spin_μB": 0, "structure": "One Cu lies 0.45 Å along the normal and 0.51 Å sideways from a site of W, with 4 Se at 2.34, 2.37 (×2) and 2.39 Å and 4 W at 2.92, 2.96, 3.36 and 3.44 Å. From it, that site's other neighbours are 2 Se at 3.21 and 3.40 Å. One H lies 1.60 Å along the normal and 0.77 Å sideways from a site of W, with 1 Se at 1.54 Å. The Cu and the H are 2.44 Å apart."}], "run_times": ["r²SCAN+rVV10 single point in our DFT code (48 atoms): 18 s on 4 vCPUs (AMD EPYC).", "r²SCAN+rVV10 rough relaxations of the search, up to eight in turn, in our DFT code, 25 runs (49 atoms): 51 to 1,744 s each on 4 vCPUs (AMD EPYC 9755).", "relaxations with a learned potential, and not DFT (49 atoms): 5 s on one shared H100.", "r²SCAN+rVV10 single point in our DFT code, 7 runs (108 to 109 atoms): 47 to 260 s each on 16 vCPUs (AMD EPYC, AMD EPYC 9755, Intel Xeon Platinum 8488C).", "r²SCAN+rVV10 relaxation in our DFT code, 17 runs (109 atoms): 185 to 754 s each on 16 vCPUs (AMD EPYC 9755, Intel Xeon 6975P-C, Intel Xeon Platinum 8488C).", "HSE06 single point in our DFT code (108 atoms): 17 s on one H200.", "HSE06 relaxation in our DFT code, 17 runs (109 atoms): 19 to 60 s each on one H100.", "HSE06 search for a lower electronic state in our DFT code, 5 runs (109 atoms): 60 to 93 s each on one H100.", "r²SCAN+rVV10 search for a lower electronic state in our DFT code, 7 runs (109 atoms): 618 to 3,546 s each on 16 vCPUs (AMD EPYC 9755, Intel Xeon 6975P-C).", "screened hybrid single point in our DFT code (108 atoms): 36 s on one H200.", "screened hybrid single point with a search for a lower electronic state in our DFT code, 5 runs (109 atoms): 136 to 184 s each on one H100.", "rev-vdW-DF2 single point in our DFT code (108 atoms): 42 s on 16 vCPUs (AMD EPYC).", "rev-vdW-DF2 relaxation with a search for a lower electronic state in our DFT code, 5 runs (109 atoms): 371 to 697 s each on 16 vCPUs (AMD EPYC 9755, Intel Xeon 6975P-C).", "r²SCAN+rVV10 spin–orbit single point in our DFT code (108 atoms): 15 s on one H200.", "r²SCAN+rVV10 spin–orbit single point with a search for a lower electronic state in our DFT code, 5 runs (109 atoms): 55 to 169 s each on one H100.", "r²SCAN+rVV10 single point in our DFT code (243 atoms): 18 s on one H200.", "r²SCAN+rVV10 relaxation in our DFT code, 5 runs (244 atoms): 37 to 42 s each on one H100."]}